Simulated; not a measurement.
{"formula": "AgRuO3", "space_group": "R-3c", "property": "effective masses", "method": {"name": "r²SCAN without spin–orbit coupling or phonons, as the bare bands' conductivity masses, averaged over each edge's carriers at 300 K", "program": "The DFT code and BoltzTraP2 26.3.1"}, "notes": ["A carrier's mass is the harmonic mean over directions.", "The distance to the next band is the least at one k-point, among the states within 0.1 eV of the edge.", "The moments are held in their order, which a real crystal may have lost at 300 K. Another order, even of nearly the same energy, can halve or double a heavy mass.", "Coordinates of k are in the reciprocal axes of the conventional cell.", "The remaining notes are on the crystal's structure and ground state.", "r²SCAN can choose the wrong magnetic order, or give one to a crystal that really has none."], "caution": "Some of these results are doubtful; see the notes after them.", "structure": {"cell": {"a": 5.23, "c": 32.234}, "sites": [["Ag", "12c", 0, 0, 0.0694], ["Ru", "12c", 0, 0, 0.1687], ["O", "36f", 0.006, 0.3833, 0.0331]], "relaxed_in": "r²SCAN", "starting_structure": "a calculated one from the Open Quantum Materials Database"}, "values": {"electron_mass_mₑ": 4.0, "electron_masses_by_direction_mₑ": {"in the ab plane": 5.7, "along c": 2.5}, "electron_density_of_states_mass_mₑ": 13, "effective_density_of_conduction_states_at_300_K_per_cm3": 1.2e+21, "conduction_bottom_at": "near k = (0.3, 0.3, 0)", "distance_to_the_next_conduction_band_of_its_spin_eV": 0.0, "hole_mass_mₑ": 1.4, "hole_masses_by_direction_mₑ": {"in the ab plane": 1.1, "along c": 2.9}, "hole_density_of_states_mass_mₑ": 4.1, "effective_density_of_valence_states_at_300_K_per_cm3": 2.1e+20, "valence_top_at": "Γ", "distance_to_the_next_valence_band_of_its_spin_eV": 0.0}, "ground_state": {"method": "r²SCAN", "program": "dft", "energy_above_hull_meV_per_atom": 0, "magnetic_order": "antiferromagnetic"}, "notes_on_the_results": {"notes": ["The conduction band comes within 0.02 eV of its bottom at Γ too.", "Two bands of one spin meet at the valence top, to within 5 meV.", "HSE06 puts the valence top near k = (0.32, 0.32, 0), so the holes' masses may differ from these.", "The gap of these bands, 0.60 eV, is well under HSE06's, 1.67, so their edges may be other states than the real ones, or have other shapes.", "The remaining notes are on the crystal's structure and ground state.", "Without a U, the gap in r²SCAN of a compound with moments on an open d shell can be several times too narrow.", "The ground state leaves out spin–orbit coupling, which is strong on Ru, and can change or remove the moments, and with them the order and any gap."], "on_the_method": {"known_error": "We have no test on magnets or on bands as narrow as its electrons', whose masses depend strongly on the functional, and whose real carriers often hop as small polarons."}}, "run_times": {"this_property": ["r²SCAN single point with band energies, 6 runs (20 atoms, 196 k-points, spin-polarised): from 15 s (bands at 1 k-point) to 2.8 min (bands at 320 k-points) on 16 vCPUs (AMD EPYC), summing to 8.5 min.", "BoltzTraP2, band interpolation and Boltzmann transport (20 atoms, 20 bands, 463 irreducible k-points): 9 s on 4 vCPUs (Intel Xeon).", "Together these used 2.3 vCPU-hours."]}}